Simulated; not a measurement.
{"formula": "SrZr4Se8", "space_group": "R-3m", "property": "optical response and colour of a metal", "method": {"name": "r²SCAN+rVV10", "program": "dft", "known_error": "In our tests on 21 metals, its reflectance near 633 nm missed the measured one by 4 percentage points in the median, but by 19 to 28 in copper, TiN and AuAl₂, and in an earlier test by 38 in VN."}, "notes": ["The spectrum is that of independent particles, without local fields or spin–orbit coupling. The free electrons' damping isn't calculated, but taken as 0.1 eV. The transitions between bands are smeared by 0.1 eV, and their lifetimes, which would smooth peaks and dips, are left out.", "A reflectance is a flat surface's at normal incidence, and the colour is that of its mirror reflection in daylight. They and ε are means over polarisations. The film is free-standing and has that mean ε, and the sunlight is AM1.5G. The sphere is far smaller than the wavelength, and a value for a range is a mean over photon energy.", "The lowest plasmon is taken as the first energy at which ε₁ rises through zero with an ε₂ under 2, or under 5 if that zero is sharp. The strongest peak of energy loss can lie far higher."], "values": {"unscreened_plasma_energy_of_free_electrons_eV": 2.81, "least_unscreened_plasma_energy_over_polarisations_eV": 0.94, "polarisation_of_plasmon_and_onset": "across c", "lowest_plasmon_eV": 1.18, "interband_onset_eV": null, "width_of_clear_window_above_plasmon_eV": 0.46, "reflectance_percent": {"450 nm": 24, "550 nm": 38, "633 nm": 30, "650 nm": 30}, "permittivity_at_633_nm": {"ε1": 9.3, "ε2": 5.3}, "interband_ε2": {"0.5 eV": 2.8, "0.75 eV": 0.46, "1 eV": 0.13, "1.25 eV": 0.06, "1.5 eV": 0.1, "2 eV": 5.6, "3 eV": 3.3, "5 eV": 9.0}, "colour_CIELAB": {"L*": 66, "a*": -12, "b*": 15, "C*": 19}, "sunlight_absorbed_by_an_opaque_piece_percent": 68, "daylight_through_a_10_nm_film_percent": 47, "width_of_hyperbolic_range_eV": 0.72, "absorption_of_a_small_sphere_in_water_um2_per_um3": {"400 to 700 nm": 15, "700 to 1350 nm": 8.9}, "mean_interband_ε2_from_800_to_2500_nm": 0.41}, "structure": {"cell": {"a": 7.556, "c": 21.859}, "sites": [["Sr", "3a", 0, 0, 0], ["Zr", "3b", 0, 0, 0.5], ["Zr", "9d", 0.5, 0, 0.5], ["Se", "6c", 0, 0, 0.2393], ["Se", "18h", 0.1636, 0.8364, 0.5737]], "relaxed_in": "r²SCAN+rVV10", "starting_structure": "a calculated one from the Alexandria database"}, "ground_state": {"method": "r²SCAN+rVV10", "program": "dft", "energy_above_hull_meV_per_atom": 8, "magnetic_order": "none"}, "notes_on_the_results": {"notes": ["The free electrons' plasma energy is 2.81 eV (3.4 across c and 0.9 along c). The plasmon is given for light polarised across c, where the crystal conducts best. With the transitions between bands, the lowest plasmon lies at 1.18 eV, where that polarisation's ε₁ rises through zero and ε₂, with the free electrons' part, is 0.72. By axis, the lowest plasmons are: 1.18 eV across c and none under 8 eV (a zero at 0.36 eV is too damped) along c.", "Up to 8 eV, the mean ε₂ of the transitions between bands has local peaks of 9.6 at 2.2 eV and 9.6 at 5.3 eV. For light polarised across c, the ε₂ of the transitions between bands is already over 1 at 0.3 eV, the lowest energy that is looked at, so no onset is given. But it falls under 1 higher up. Counting only energies below 5 eV, it stays there longest from 0.68 eV, and that stretch ends at 1.65 eV. It stays under 1 from the plasmon up to 1.65 eV, which is a clear window of 0.46 eV.", "At 633 nm, by axis, ε is 9.8 + 7.9i across c and 8.3 + 0.20i along c. Depending on the polarisation, it reflects 34% across c and 23% along c, a contrast of 11 points.", "Between 0.5 and 5 eV, a small sphere of it in water absorbs with its most prominent peak at 1.04 eV, where its cross-section for each volume is 65 μm² per μm³ and ε is −3.4 + 1.1i for the polarisation that absorbs most. The sphere's plasmon needs ε₁ near −3.5 and a small ε₂.", "From 0.42 eV to 1.14 eV the crystal is hyperbolic: ε₁ is negative for one polarisation and positive for another, and in both larger in size than ε₂. The loss matters least at 0.76 eV, where ε is −15 + 3.1i across c and 5.3 + 0.34i along c. Its lower end is set by the positive ε₁, and just beyond it ε is 1.4 + 1.7i along c. Its upper end is set by the negative ε₁, and just beyond it ε is −0.70 + 0.79i across c."]}, "run_times": {"this_property": ["r²SCAN+rVV10 single point with independent-particle optics (13 atoms, 196 k-points, 219 bands, k·p interpolation between the k-points): 51 s on 16 vCPUs (AMD EPYC)."]}}